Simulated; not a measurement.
{"material": "amorphous Sc₀.₇Hf₀.₃O₁N₀.₄₃ on 4H-SiC", "family": "amorphous insulators on GaN and silicon carbide", "design": {"channel": "4H-SiC", "host": "Sc", "guest": "Hf", "share": 0.3, "nitrogen": 0.3}, "what": "one cell of amorphous Sc₀.₇Hf₀.₃O₁N₀.₄₃", "formula": "Hf13Sc31N19O44", "method": "Quenched from the melt with the learned potential PET-MAD, which also gave the vibrations, and relaxed with its cell in r²SCAN (our DFT code). The gap with vibrations is from one snapshot, so its difference from the gap at rest is noisy. A gap is at Γ. It passes over one filled level for every 20 anions, and up to as many empty ones that are spread over fewer than ten atoms. Our DFT code is version 0.2.0, and VASP is version 6.6.1, in our patched build r10. PET-MAD gives forces in two ways, as the gradient of its energy and by a quicker direct prediction, which needn't agree with it. This cell was quenched with the gradient, and the glasses in the method's own check against measurements with the direct forces. The optical permittivity is from r²SCAN in VASP.", "check_against_measurements": {"summary": "Barriers for holes were compared with 18 photoemission values from three groups, mostly of simple oxides on GaN. A change of insulator within one group's values was 0.63 eV off, against 1.03 eV for predicting no change, but among the metal oxides alone it was hardly better than predicting no change. Barriers for electrons failed the same check (1.6 eV off, no better than no change), and oxynitrides, the interface's own dipole and the other properties are unchecked.", "properties": {"barrier for holes": {"bar": "missed, with an error in a change of 0.63 eV, where 0.5 was allowed and predicting no change gives 1.03", "least_change_taken_as_resolved": "0.65 eV"}}, "failed": {"barrier for electrons": "an error in a change of 1.63 eV, against a bar of 0.50 and 1.60 for predicting no change"}}, "known_limit": "Against 12 measured cases on GaN and SiC, ten of this method's conduction edges were within about 0.8 eV, as often high as low. MgO's was about 3 eV too low, and that of an oxide of Al and Ti 1.5 eV too high. So a change in the barrier for electrons between insulators was no better than predicting none.", "caveats": ["By our own rule, a cell is partly crystallised if its cations' strongest Bragg peak is over half a perfect crystal's. Glassy ones have 0.15 to 0.4 of it, and some lie between.", "The hybrid's gaps of these glasses can miss those of real films by about 2 eV either way. Silica's is 9.9 eV against a measured 8.9 (Afanas'ev and Stesmans, 2000), and MgO's barriers on GaN are 2.3 eV for holes and 0.1 for electrons, against a measured 1.2 and 2.8 (Supardan and colleagues, 2019)."], "quench_ps": 13.8, "partly_crystallised": false, "density_g_cm3": 5.421, "optical_permittivity_zz": 4.895, "gap_ev": {"r2scan": 3.145, "hse06": 4.04, "dielectric_dependent_pbe0": 4.414, "dielectric_dependent_pbe0_with_vibrations": 4.249}, "cations": {"Hf": {"anions_around": 5.615, "median_bond_angstrom": 2.096}, "Sc": {"anions_around": 5.452, "median_bond_angstrom": 2.13}}, "largest_force_left_ev_angstrom": 0.054, "structure_from_learned_potential": {"lattice_angstrom": [[11.246, 0.0, 0.0], [0.0, 11.246, 0.0], [0.0, 0.0, 11.246]], "sites_fractional": [["O", 0.0119, 0.8902, 0.6573], ["Sc", 0.9847, 0.733, 0.5687], ["O", 0.162, 0.5937, 0.9395], ["N", 0.1104, 0.3339, 0.7917], ["N", 0.5602, 0.504, 0.4676], ["O", 0.4843, 0.2525, 0.8845], ["Hf", 0.3314, 0.99, 0.8222], ["Sc", 0.3339, 0.435, 0.2079], ["Sc", 0.1544, 0.9908, 0.0503], ["Hf", 0.1694, 0.654, 0.1155], ["Hf", 0.0594, 0.3271, 0.2235], ["Hf", 0.0874, 0.8824, 0.3169], ["Sc", 0.4098, 0.4034, 0.4959], ["N", 0.6829, 0.1452, 0.0619], ["O", 0.7637, 0.9224, 0.7746], ["O", 0.5345, 0.5216, 0.9639], ["Sc", 0.8938, 0.8104, 0.0645], ["O", 0.4559, 0.2981, 0.643], ["O", 0.0739, 0.6541, 0.7233], ["Sc", 0.6783, 0.4572, 0.3128], ["O", 0.6755, 0.4589, 0.6824], ["O", 0.6863, 0.1509, 0.7277], ["Sc", 0.3628, 0.5603, 0.9423], ["Hf", 0.3952, 0.8925, 0.1393], ["O", 0.1698, 0.4541, 0.1301], ["O", 0.0153, 0.4776, 0.3007], ["N", 0.5912, 0.6849, 0.7374], ["Sc", 0.7844, 0.217, 0.2111], ["N", 0.3036, 0.0192, 0.469], ["Sc", 0.6011, 0.307, 0.0252], ["Sc", 0.4106, 0.1289, 0.5746], ["Sc", 0.9144, 0.6507, 0.8221], ["O", 0.2666, 0.4425, 0.6196], ["Sc", 0.8313, 0.459, 0.0333], ["O", 0.9452, 0.3773, 0.622], ["N", 0.73, 0.3648, 0.8926], ["N", 0.9269, 0.1366, 0.8325], ["N", 0.6209, 0.7602, 0.4559], ["Sc", 0.8991, 0.3205, 0.7848], ["O", 0.2677, 0.8635, 0.7038], ["Sc", 0.3505, 0.2226, 0.0036], ["N", 0.2822, 0.1346, 0.7312], ["Sc", 0.449, 0.9004, 0.4248], ["Sc", 0.096, 0.4793, 0.664], ["O", 0.987, 0.6595, 0.115], ["O", 0.0139, 0.9165, 0.152], ["Sc", 0.6745, 0.9762, 0.1335], ["N", 0.7524, 0.0411, 0.297], ["Hf", 0.3133, 0.1144, 0.3169], ["O", 0.6818, 0.279, 0.3513], ["O", 0.1419, 0.8061, 0.4842], ["Hf", 0.1096, 0.4168, 0.9544], ["O", 0.2212, 0.263, 0.2669], ["O", 0.8409, 0.6666, 0.66], ["Sc", 0.9472, 0.9466, 0.8067], ["N", 0.1417, 0.969, 0.8711], ["O", 0.9825, 0.7925, 0.9016], ["O", 0.4373, 0.3078, 0.1282], ["O", 0.9244, 0.7885, 0.385], ["N", 0.8042, 0.5403, 0.4236], ["N", 0.9343, 0.2514, 0.3324], ["Hf", 0.7533, 0.8631, 0.3792], ["N", 0.4676, 0.0237, 0.2528], ["N", 0.5495, 0.0332, 0.5062], ["O", 0.3424, 0.5932, 0.1121], ["O", 0.4212, 0.232, 0.4151], ["O", 0.1652, 0.1903, 0.0116], ["Sc", 0.603, 0.2997, 0.7499], ["Sc", 0.1645, 0.9533, 0.5785], ["Sc", 0.667, 0.995, 0.6402], ["Sc", 0.9304, 0.417, 0.4496], ["N", 0.7503, 0.802, 0.1998], ["O", 0.34, 0.6864, 0.8198], ["Hf", 0.6898, 0.6008, 0.5589], ["Sc", 0.9116, 0.6261, 0.2834], ["O", 0.2975, 0.392, 0.9223], ["Hf", 0.6546, 0.5486, 0.8409], ["O", 0.8024, 0.9728, 0.5225], ["Hf", 0.6535, 0.6777, 0.1144], ["O", 0.3782, 0.7317, 0.5151], ["O", 0.9696, 0.3443, 0.0669], ["O", 0.4127, 0.7878, 0.2797], ["Hf", 0.4343, 0.7613, 0.6893], ["Sc", 0.2142, 0.6396, 0.4409], ["O", 0.3504, 0.0288, 0.0052], ["Sc", 0.6419, 0.8291, 0.8603], ["O", 0.2387, 0.8118, 0.05], ["N", 0.5003, 0.9203, 0.7633], ["Sc", 0.585, 0.1326, 0.3606], ["O", 0.0489, 0.0174, 0.425], ["O", 0.7829, 0.5644, 0.1778], ["O", 0.1497, 0.7111, 0.2847], ["O", 0.7831, 0.9371, 0.9914], ["Sc", 0.3055, 0.3212, 0.7495], ["O", 0.7177, 0.369, 0.1449], ["O", 0.5581, 0.5755, 0.2274], ["O", 0.5474, 0.8337, 0.0505], ["Sc", 0.8912, 0.096, 0.4228], ["Sc", 0.1663, 0.766, 0.8362], ["Hf", 0.4801, 0.6392, 0.3766], ["N", 0.3337, 0.5195, 0.3696], ["N", 0.7539, 0.661, 0.9487], ["O", 0.2274, 0.9749, 0.2257], ["Sc", 0.1107, 0.1544, 0.8396], ["O", 0.9481, 0.4834, 0.879], ["O", 0.0617, 0.5683, 0.5075], ["Sc", 0.7576, 0.1, 0.8981]]}, "structure_after_r2scan": {"lattice_angstrom": [[11.419, 0.105, 0.321], [0.105, 11.127, 0.027], [0.321, 0.027, 11.302]], "sites_fractional": [["O", 0.0084, 0.8864, 0.6719], ["Sc", 0.9789, 0.7359, 0.5707], ["O", 0.1636, 0.5985, 0.9437], ["N", 0.1036, 0.3354, 0.7931], ["N", 0.5607, 0.5079, 0.4639], ["O", 0.4991, 0.2286, 0.8904], ["Hf", 0.3219, 0.9822, 0.8266], ["Sc", 0.3244, 0.4232, 0.209], ["Sc", 0.1642, 0.0005, 0.0641], ["Hf", 0.1857, 0.658, 0.1202], ["Hf", 0.0585, 0.3233, 0.2179], ["Hf", 0.0953, 0.8797, 0.3242], ["Sc", 0.4131, 0.4027, 0.4957], ["N", 0.6829, 0.1483, 0.0658], ["O", 0.748, 0.9263, 0.7927], ["O", 0.5191, 0.4775, 0.9215], ["Sc", 0.9212, 0.8337, 0.0776], ["O", 0.4501, 0.2993, 0.647], ["O", 0.0654, 0.6507, 0.7207], ["Sc", 0.6823, 0.4621, 0.3073], ["O", 0.6732, 0.4518, 0.6712], ["O", 0.6898, 0.1504, 0.719], ["Sc", 0.3596, 0.5499, 0.931], ["Hf", 0.405, 0.9013, 0.1429], ["O", 0.1694, 0.45, 0.1252], ["O", 0.0171, 0.4763, 0.2986], ["N", 0.5826, 0.679, 0.7328], ["Sc", 0.7816, 0.2218, 0.2087], ["N", 0.3043, 0.0197, 0.4789], ["Sc", 0.5945, 0.3075, 0.0242], ["Sc", 0.4076, 0.126, 0.5809], ["Sc", 0.9003, 0.6546, 0.8219], ["O", 0.2589, 0.447, 0.6085], ["Sc", 0.8236, 0.4536, 0.0244], ["O", 0.9478, 0.3746, 0.617], ["N", 0.7345, 0.3538, 0.8853], ["N", 0.9271, 0.1389, 0.8268], ["N", 0.6186, 0.7673, 0.4531], ["Sc", 0.9017, 0.3195, 0.7813], ["O", 0.2605, 0.8629, 0.7043], ["Sc", 0.3514, 0.2204, 0.9929], ["N", 0.2798, 0.1345, 0.7456], ["Sc", 0.4558, 0.8997, 0.4253], ["Sc", 0.0874, 0.4784, 0.6569], ["O", 0.0086, 0.6835, 0.1315], ["O", 0.0247, 0.9366, 0.171], ["Sc", 0.6921, 0.9805, 0.1311], ["N", 0.7545, 0.0441, 0.2976], ["Hf", 0.3132, 0.1165, 0.3269], ["O", 0.6729, 0.2842, 0.3451], ["O", 0.1401, 0.8029, 0.4912], ["Hf", 0.1037, 0.4243, 0.9542], ["O", 0.2161, 0.2652, 0.2753], ["O", 0.8338, 0.6649, 0.6591], ["Sc", 0.9375, 0.9476, 0.8243], ["N", 0.1353, 0.9647, 0.8897], ["O", 0.977, 0.7834, 0.9055], ["O", 0.4281, 0.3016, 0.121], ["O", 0.9297, 0.7892, 0.3863], ["N", 0.8024, 0.5433, 0.4186], ["N", 0.9268, 0.2537, 0.3287], ["Hf", 0.7579, 0.8647, 0.3795], ["N", 0.4689, 0.0291, 0.2589], ["N", 0.5505, 0.0347, 0.5118], ["O", 0.3498, 0.5778, 0.103], ["O", 0.4179, 0.2327, 0.4196], ["O", 0.1596, 0.1898, 0.0225], ["Sc", 0.5962, 0.294, 0.7466], ["Sc", 0.1581, 0.9511, 0.5823], ["Sc", 0.6664, 0.993, 0.6422], ["Sc", 0.9282, 0.4187, 0.4478], ["N", 0.7702, 0.8075, 0.1981], ["O", 0.3314, 0.678, 0.81], ["Hf", 0.683, 0.6027, 0.5536], ["Sc", 0.9142, 0.6275, 0.2804], ["O", 0.2912, 0.3839, 0.9105], ["Hf", 0.6516, 0.537, 0.8281], ["O", 0.8033, 0.9684, 0.5223], ["Hf", 0.6731, 0.6879, 0.1158], ["O", 0.3762, 0.7309, 0.5109], ["O", 0.9663, 0.3491, 0.0673], ["O", 0.4264, 0.7917, 0.2767], ["Hf", 0.4286, 0.757, 0.6836], ["Sc", 0.2155, 0.6343, 0.4468], ["O", 0.3496, 0.0287, 0.0048], ["Sc", 0.621, 0.8216, 0.8556], ["O", 0.2569, 0.8143, 0.0647], ["N", 0.4894, 0.9127, 0.7613], ["Sc", 0.583, 0.1344, 0.3618], ["O", 0.0508, 0.0179, 0.4323], ["O", 0.7984, 0.5657, 0.1691], ["O", 0.1716, 0.7112, 0.291], ["O", 0.8261, 0.9637, 0.9976], ["Sc", 0.2876, 0.3241, 0.7408], ["O", 0.7065, 0.3735, 0.1391], ["O", 0.5714, 0.5848, 0.2215], ["O", 0.5656, 0.8434, 0.0506], ["Sc", 0.8923, 0.095, 0.4197], ["Sc", 0.1538, 0.7585, 0.8281], ["Hf", 0.4779, 0.6379, 0.3697], ["N", 0.3407, 0.5175, 0.3655], ["N", 0.7382, 0.6492, 0.9417], ["O", 0.237, 0.9773, 0.2355], ["Sc", 0.1047, 0.1529, 0.8524], ["O", 0.9465, 0.4901, 0.8809], ["O", 0.0555, 0.5698, 0.5037], ["Sc", 0.7543, 0.1126, 0.8952]]}, "run_times": ["r²SCAN and HSE06 on the channel's crystal in our DFT code (8 atoms): 8 s on 16 vCPUs (Intel Xeon).", "melt and quench of the insulator on the channel with PET-MAD, 10 runs (276 atoms): 766 to 2,178 s each on 16 vCPUs (AMD EPYC, Intel Xeon).", "r²SCAN relaxation of the stack in our DFT code, 10 runs (372 atoms): 337 to 952 s each on 16 vCPUs (Intel Xeon).", "melt, quench and vibrations of the glass with PET-MAD, on its energy's gradient, 6 runs (107 atoms): 3,711 to 3,853 s each on 4 vCPUs (AMD EPYC).", "r²SCAN relaxation of the glass in our DFT code, 6 runs (107 atoms): 120 to 428 s each on 16 vCPUs (AMD EPYC, Intel Xeon).", "levels of the glass in our DFT code, once with HSE06 and twice with dielectric-dependent PBE0, 6 runs (107 atoms): 414 to 882 s each on 16 vCPUs (AMD EPYC, Intel Xeon)."]}